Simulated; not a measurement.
{"reaction": "Zr(SiMe3)4 → Zr(SiMe3)3 + SiMe3", "what": "Loss of SiMe3 from tetrakis(trimethylsilyl)zirconium as a radical, in the gas", "ligands": {"SiMe3": "trimethylsilyl"}, "about": "Each species is calculated as one uncharged molecule in vacuum, in its lowest form found, whatever its form in a real solid, liquid or vapour. Molecules are chosen to fill series, and some have never been made.", "series": ["Loss of SiMe3 from M(SiMe3)4 as a radical, in the gas", "Loss of X from ZrX4 as a radical, in the gas", "Loss of SiMe3 from Zr(SiMe3)Z3 as a radical, in the gas"], "method": {"program": "The DFT code, in Gaussian basis sets, with all electrons and scalar relativity (X2C).", "structures": "Shapes, conformers and spins were searched with the learned potential OrbMol-v2. The lowest few of each spin were then relaxed in PBE0-D3(BJ), which also gave the harmonic vibrations. That used x2c-TZVPPall on C and H, and the energies' basis on other atoms.", "energies": "Single points on those structures, each with a search for lower electronic states, in x2c-TZVPPall (quadruple zeta from K on) with added diffuse functions, and with no counterpoise correction. Open shells are unrestricted, and so is a singlet where that lowers it. Each species has the spin that is lowest in ωB97M-V, which is the main method. ωB97M(2) is a double hybrid. Its second-order term can fail badly for a partly filled d shell, above all in the first row.", "thermal_terms": "An ideal gas at 1 bar, of rigid rotors with PBE0-D3(BJ)'s unscaled harmonic vibrations. The entropy of modes under about 100 cm⁻¹ is damped by Grimme's formula. Only one conformer counts, so entropies and free energies of floppy molecules are rough. All the methods share these terms, and the spin–orbit shift.", "charges_and_bond_orders": "Intrinsic charges and spin populations come from the DFT code's own form of intrinsic atomic orbitals, and bond orders are Wiberg–Mayer indices in similar orbitals.", "spin_orbit_coupling": "Its shift is that of self-consistent two-component PBE0, in a triple-zeta basis with spin–orbit core potentials on heavy atoms. A light degenerate radical has its first-order lowering instead, and a free F, Cl or Br atom has its hydride's shift plus that lowering (an atom's from the DFT code's built-in PBE atom)."}, "check_against_measurements": "This reaction counts as unchecked, as the check had too few cases like it. On 30 measured transition metals' bond enthalpies (nearly all to F, Cl or methyl, and none of them to Zr or Hf), ωB97M-V is off by a mean of 18 kJ/mol (4.8%), and passes the marks that were set beforehand.", "check_of_the_search": "Of 139 random reactions that were searched again, with 2.5 times the effort and other random starts, 0 of 263 species and 2 of 32 saddles came out over 4 kJ/mol lower. The largest fall in a barrier was 41 kJ/mol (13%). The reaction enthalpies moved by a mean of 0.1 kJ/mol (0.04%). That leaves out 1 whose repeat hadn't ended.", "products_less_reactants": {"enthalpy_at_298_K_kJ_per_mol": {"ωB97M-V": 235.1, "PBE0-D3(BJ)": 232.1, "r²SCAN-D4": 219.7, "ωB97M(2)": 238.3}, "agreement": "The 4 values agree on its sign. They span 19 kJ/mol, or 8% of ωB97M-V's.", "its_parts_kJ_per_mol": {"ωB97M-V electronic energy": 240.4, "spin–orbit shift": -0.2, "PBE0-D3(BJ) zero-point energy": -2.5, "heating to 298 K": -2.7}, "PBE0-D3(BJ)_entropy_at_298_K_J_per_mol_K": 183, "ωB97M-V_Gibbs_energy_at_1_bar_kJ_per_mol": {"298 K": 181, "500 K": 139, "700 K": 98}, "D3(BJ)_dispersion's_part_of_PBE0's_value_kJ_per_mol": 25.1}, "the_broken_bond_in_PBE0-D3(BJ)": {"ligand": "SiMe3", "distances_Å": {"Zr–Si": 2.752}, "bond_order": 0.87, "relaxed_force_constant_N_per_m": 103, "ligand's_intrinsic_charge_e": -0.23, "ligand's_Bader_charge_e": -0.4, "electronic_energy_to_part_the_unrelaxed_fragments_kJ_per_mol": 241, "their_relaxation_afterwards_kJ_per_mol": {"the rest": -1, "the ligand": -3}}, "ceilings_on_the_rate": {"method": "A rough ceiling, as no path was searched: the equilibrium constant, times the rate at which the two products would rejoin if every collision of hard spheres 5 Å across did so, and at most kT/h. A barrier to rejoining, a change of spin or the need to line up makes the real rate lower, perhaps by powers of ten. It's the forward rate alone, in the high-pressure limit, so a small molecule at a reactor's pressure can be far slower, and a surface far faster. The rates aren't checked against measurements, and an error of 10 kJ/mol changes one 8-fold at 300 °C. The methods share their entropies, whose error can be tenfold too, and isn't in the spread.", "200 °C": {"log10_of_the_rate_per_s": {"ωB97M-V": -6.3, "PBE0-D3(BJ)": -6.0, "r²SCAN-D4": -4.6, "ωB97M(2)": -6.7}, "spread_across_methods_in_powers_of_ten": 2.1, "in_ωB97M-V": {"set_by": "the products' parting", "ΔH_kJ_per_mol": 232, "log10_of_the_prefactor_of_exp(−ΔH/RT)_per_s": 19.3}}, "300 °C": {"log10_of_the_rate_per_s": {"ωB97M-V": -1.7, "PBE0-D3(BJ)": -1.4, "r²SCAN-D4": -0.3, "ωB97M(2)": -2.0}, "spread_across_methods_in_powers_of_ten": 1.7, "in_ωB97M-V": {"set_by": "the products' parting", "ΔH_kJ_per_mol": 231, "log10_of_the_prefactor_of_exp(−ΔH/RT)_per_s": 19.3}}, "400 °C": {"log10_of_the_rate_per_s": {"ωB97M-V": 1.6, "PBE0-D3(BJ)": 1.8, "r²SCAN-D4": 2.8, "ωB97M(2)": 1.3}, "spread_across_methods_in_powers_of_ten": 1.4, "in_ωB97M-V": {"set_by": "the products' parting", "ΔH_kJ_per_mol": 229, "log10_of_the_prefactor_of_exp(−ΔH/RT)_per_s": 19.3}}}, "species": [{"species": "Zr(SiMe3)4", "name": "tetrakis(trimethylsilyl)zirconium", "formula": "C12H36Si4Zr", "spin": "singlet", "starts_relaxed": {"by the learned potential": 32, "by DFT, until clearly higher": 2}, "in_PBE0-D3(BJ)": {"bonds_to_the_centre": [{"ligand": "SiMe3", "count": 4, "distances_Å": {"Zr–Si": 2.749}, "bond_order": 0.88, "relaxed_force_constant_N_per_m": 105, "ligand's_intrinsic_charge_e": -0.21}], "angles_degrees": {"Si–Zr–Si": [106, 112, 113]}, "centre's_charge_e": {"intrinsic": 0.87, "Bader": 1.53}, "dipole_moment_D": 0.15, "highest_filled_level_eV": -5.91, "orbital_gap_eV": 3.75, "zero_point_energy_kJ_per_mol": 1160.3, "entropy_at_298_K_J_per_mol_K": 904, "strongest_harmonic_infrared_bands_[cm⁻¹,km/mol]": [[847, 1191], [1259, 150], [3031, 176], [3111, 145], [3124, 92]], "atoms_Å": "Zr 0.000 0.000 0.000; C 3.676 -0.840 0.819; Si 2.448 -1.097 -0.600; C 3.221 -0.387 -2.174; C 2.235 -2.963 -0.845; H 3.879 0.221 0.985; H 4.628 -1.331 0.595; H 3.299 -1.257 1.756; H 2.570 -0.535 -3.039; H 4.175 -0.877 -2.387; H 3.408 0.684 -2.077; H 1.572 -3.184 -1.685; H 1.814 -3.438 0.044; H 3.200 -3.435 -1.050; C -2.430 -0.712 2.907; Si -0.564 -0.759 2.583; C 0.278 0.319 3.889; C 0.016 -2.544 2.840; H -2.652 -1.071 3.916; H -2.825 0.303 2.820; H -2.977 -1.342 2.202; H 1.365 0.303 3.778; H -0.049 1.359 3.820; H 0.040 -0.040 4.895; H -0.234 -2.886 3.849; H -0.459 -3.225 2.130; H 1.098 -2.635 2.716; C -3.505 -0.431 -1.686; Si -1.824 -1.295 -1.600; C -1.166 -1.465 -3.368; C -2.100 -3.041 -0.920; H -3.416 0.571 -2.110; H -4.197 -1.001 -2.313; H -3.954 -0.336 -0.695; H -1.869 -2.034 -3.985; H -1.026 -0.489 -3.838; H -0.206 -1.986 -3.392; H -2.791 -3.597 -1.561; H -2.526 -3.017 0.086; H -1.165 -3.604 -0.872; C -1.404 3.254 -1.548; Si -0.038 2.730 -0.344; C -0.352 3.618 1.300; C 1.607 3.369 -1.034; H -1.402 4.340 -1.680; H -2.392 2.964 -1.182; H -1.269 2.799 -2.532; H -0.381 4.702 1.149; H 0.435 3.403 2.026; H -1.304 3.318 1.743; H 1.576 4.457 -1.147; H 1.823 2.938 -2.015; H 2.442 3.126 -0.373"}}, {"species": "Zr(SiMe3)3", "name": "tris(trimethylsilyl)zirconium", "formula": "C9H27Si3Zr", "spin": "doublet", "⟨S²⟩_in_ωB97M-V": 0.756, "starts_relaxed": {"by the learned potential": 32, "by DFT, until clearly higher": 2}, "in_PBE0-D3(BJ)": {"bonds_to_the_centre": [{"ligand": "SiMe3", "count": 3, "distances_Å": {"Zr–Si": 2.765}, "bond_order": 0.88, "relaxed_force_constant_N_per_m": 94, "ligand's_intrinsic_charge_e": -0.23}], "angles_degrees": {"Si–Zr–Si": [103, 109, 111]}, "centre's_charge_e": {"intrinsic": 0.7, "Bader": 1.2}, "centre's_intrinsic_spin_population": 1.11, "dipole_moment_D": 1.84, "highest_filled_level_eV": -4.97, "orbital_gap_eV": 2.88, "zero_point_energy_kJ_per_mol": 870.4, "entropy_at_298_K_J_per_mol_K": 750, "strongest_harmonic_infrared_bands_[cm⁻¹,km/mol]": [[841, 658], [849, 218], [1258, 128], [3031, 156], [3110, 112]], "atoms_Å": "Zr 0.000 0.000 0.000; C 3.181 -0.251 2.279; Si 2.028 1.064 1.549; C 3.085 2.170 0.430; C 1.420 2.140 2.983; H 4.015 0.225 2.804; H 3.602 -0.893 1.501; H 2.661 -0.892 2.995; H 2.497 2.993 0.018; H 3.506 1.612 -0.409; H 3.917 2.601 0.997; H 0.788 2.957 2.629; H 2.272 2.580 3.511; H 0.844 1.560 3.707; C 1.667 0.657 -3.441; Si 1.311 -0.808 -2.298; C 0.419 -2.121 -3.332; C 2.988 -1.539 -1.792; H 0.745 1.085 -3.838; H 2.281 0.335 -4.288; H 2.204 1.450 -2.917; H 1.024 -2.393 -4.202; H 0.232 -3.033 -2.759; H -0.543 -1.755 -3.698; H 3.588 -0.820 -1.230; H 3.558 -1.823 -2.682; H 2.872 -2.432 -1.173; C -1.352 3.566 0.365; Si -1.830 1.983 -0.562; C -3.640 1.621 -0.130; C -1.776 2.386 -2.413; H -2.011 4.389 0.071; H -0.325 3.866 0.147; H -1.440 3.441 1.447; H -4.270 2.476 -0.393; H -3.771 1.429 0.938; H -4.018 0.752 -0.673; H -0.781 2.716 -2.718; H -2.044 1.523 -3.027; H -2.483 3.190 -2.643"}}, {"species": "SiMe3", "name": "trimethylsilyl radical", "formula": "C3H9Si", "smiles": "C[Si](C)C", "spin": "doublet", "⟨S²⟩_in_ωB97M-V": 0.751}], "run_times": ["search over shapes, conformers and spins, with the learned potential OrbMol-v2, 3 runs (13 to 53 atoms): 19 to 572 s each on 4 vCPUs (AMD EPYC).", "PBE0-D3(BJ) relaxations and vibrations, in the DFT code (53 atoms): 1,022 s on 32 vCPUs (AMD EPYC).", "single points in four functionals, with PBE0's charges and bond orders, in the DFT code (53 atoms): 881 s on 32 vCPUs (AMD EPYC).", "PBE0-D3(BJ) relaxations and vibrations, in the DFT code (40 atoms): 1,866 s on 16 vCPUs (AMD EPYC).", "single points in four functionals, with PBE0's charges and bond orders, in the DFT code (40 atoms): 822 s on 16 vCPUs (AMD EPYC).", "PBE0-D3(BJ) relaxations and vibrations, in the DFT code (13 atoms): 36 s on 4 vCPUs (AMD EPYC).", "single points in four functionals, with PBE0's charges and bond orders, in the DFT code (13 atoms): 38 s on 4 vCPUs (AMD EPYC).", "PBE0 single points without and with spin–orbit coupling, in the DFT code, 2 runs (40 to 53 atoms): 135 to 384 s each on 16 vCPUs (AMD EPYC).", "PBE0 single points without and with spin–orbit coupling, in the DFT code (13 atoms): 22 s on 4 vCPUs (AMD EPYC).", "PBE0-D3(BJ) single points of the two unrelaxed fragments, in the DFT code (40 atoms): 61 s on 16 vCPUs (AMD EPYC)."]}